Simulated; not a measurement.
{"formula": "Ni2Bi3Te", "space_group": "C2/m", "property": "Bader charges", "method": {"name": "r²SCAN, with Bader's analysis of the density", "program": "our DFT code", "known_error": "In our tests on over 100 crystals, our DFT code's and VASP's mean charges of an element differed by 0.01 e in the median, and by about 0.3 e at most, in perchlorates, where our DFT code's match a calculation with all the electrons."}, "notes": ["Sites are numbered by element in the order of the structure's list, and are given only where an element's atoms differ by 0.05 e or more.", "A Bader charge is not an oxidation state: in a salt it's usually smaller, and in an alloy it also counts how the atoms share the space.", "Our own script averages the atoms' charges, and gives any maximum of the density on a bond between two like atoms of a non-metal or metalloid to those atoms.", "Electrons between the atoms, as in an electride, count as an atom's unless the density has a maximum there.", "The values leave out spin–orbit coupling."], "values": {"mean_charges_e": {"Ni": -0.16, "Bi": 0.19, "Te": -0.23}, "charges_of_unlike_sites_e": {"Ni1": -0.23, "Ni2": -0.1, "Bi1": 0.25, "Bi2": 0.15, "Bi3": 0.16}, "mean_basin_volumes_Å3": {"Ni": 13.5, "Bi": 29.4, "Te": 29.4}}, "structure": {"cell": {"a": 16.019, "b": 3.932, "c": 11.437, "beta": 126.48}, "sites": [["Ni", "4i", 0.2243, 0, 0.0565], ["Ni", "4i", 0.2458, 0, 0.5725], ["Bi", "4i", 0.1467, 0, 0.7703], ["Bi", "4i", 0.4213, 0, 0.0744], ["Bi", "4i", 0.4063, 0, 0.5614], ["Te", "4i", 0.181, 0, 0.2482]], "relaxed_in": "r²SCAN", "starting_structure": "a calculated one from the Alexandria database"}, "ground_state": {"method": "r²SCAN", "program": "our DFT code", "energy_above_hull_meV_per_atom": 79, "magnetic_order": "none"}, "run_times": {"this_property": ["Our DFT code, r²SCAN single point with Bader charges (12 atoms, 324 k-points): 18 s on 16 vCPUs (AMD EPYC)."]}}